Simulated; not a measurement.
{"formula": "MnAlO3", "space_group": "P-1", "property": "lattice thermal conductivity", "of": {"temperature_K": 300}, "method": {"name": "the phonons' Boltzmann equation with three-phonon, four-phonon and isotope scattering but none by spins, and wave-like tunnelling between branches, on forces from r²SCAN+U", "program": "The DFT code, phono3py 4.13 and FourPhonon 1.3, with our own scripts for the force constants", "known_error": "In our test of r²SCAN near 300 K on 44 crystals that are bonded in three dimensions, it lay typically 13% above single crystals' measured values and 50% above polycrystals', and one in ten was off by a factor of 2. None of those was a metal or a magnet, or held hydrogen."}, "notes": ["The conductivity is a mean over directions, for the perfect lattice as it is at 0 K, whether or not that survives to this temperature.", "The force constants were fitted to the forces in 142 randomly displaced supercells, with Born charges found by perturbation theory with PBEsol+U, on the crystal as relaxed in that, with a U of 3.9 eV on Mn.", "The forces are those of the antiferromagnetic state that was calculated, at 0 K. Heat that the spins carry is left out, and so is their scattering of phonons. That scattering would lower the lattice's part, above all where the spins are disordered. In our test at 300 K, MnF₂, MnO and MnTe, and NiO and Fe₂O₃ with a U, came out at 0.7 to 1.4 times their measured conductivities, but Cr₂O₃ at 3.4 times.", "The strongest bonds set the cubic forces' share, which says little of a loosely held atom.", "The carriers' medians are weighted by the heat that each mode carries, and that of the free path needn't be the product of the other two. These medians follow whichever modes still carry the heat, so more scattering can raise them.", "Branches are counted from the lowest at each wavevector.", "The phonons' mesh has 891 wavevectors, and a listed mode's share of the heat is that of all its equivalent wavevectors together. The modes nearest Γ also stand for the longer waves that the mesh misses, so their shares, and those of the lowest frequencies, depend on the mesh.", "Tunnelling between branches is in the conductivity, and is left out of the shares of the heat and of the medians.", "The crystal is taken as perfectly ordered, and any mixing of its elements on one kind of site, as in a solid solution, would usually lower the conductivity, and greatly if their masses differ widely.", "The heat capacity and the diffusivity too are the vibrations' alone.", "Wavevectors q are in the reciprocal axes of the conventional cell.", "The remaining notes are on the crystal's structure and ground state.", "In our tests on oxides, the gap in r²SCAN with a U missed measured ones by 0.5 eV on average, and was about as often too wide as too narrow.", "r²SCAN+U can choose the wrong magnetic order, or give one to a crystal that really has none."], "values": {"conductivity_W_per_m_K": 18, "conductivity_by_axis_W_per_m_K": {"a": 19, "b": 18, "c": 21}, "principal_conductivities_W_per_m_K": [14, 19, 22], "isotopically_pure_conductivity_W_per_m_K": 18, "conductivity_in_100_nm_grains_W_per_m_K": 11, "conductivity_by_axis_within_one_100_nm_grain_W_per_m_K": {"a": 12, "b": 11, "c": 12}, "frequency_below_which_heat_is_carried_in_100_nm_grains_cm-1": {"50%": 146, "90%": 385}, "percent_of_heat_by_the_lowest_three_branches_in_100_nm_grains": 67, "lattice_thermal_diffusivity_mm2_per_s": 6.0, "isochoric_heat_capacity_MJ_per_m3_K": 3.07, "heat_carriers": {"median_free_path_nm": 55, "median_speed_km_per_s": 4.8, "median_lifetime_ps": 9.7, "percent_of_heat_capacity_that_carries_half_the_heat": 0.88}, "frequency_below_which_heat_is_carried_cm-1": {"50%": 109, "90%": 302}, "percent_of_heat_by_frequency_cm-1": {"0 to 50": 12, "50 to 100": 34, "100 to 150": 23, "150 to 200": 11, "200 to 250": 6, "250 to 300": 5, "300 to 350": 3, "350 to 400": 2, "400 to 450": 2, "over 450": 3}, "percent_of_heat_by_branch": {"1": 22, "2": 32, "3": 25, "4": 2, "5": 3, "6": 2, "7 to 30": 14}, "modes_that_carry_the_most_heat": [{"branch": 3, "at": "q = (0, 0, 1/9)", "equivalent_wavevectors": 2, "frequency_cm-1": 75, "speed_km_per_s": 9.2, "lifetime_ps": 43, "percent_of_heat": 3.6}, {"branch": 3, "at": "q = (1/11, 1/9, 0)", "equivalent_wavevectors": 2, "frequency_cm-1": 83, "speed_km_per_s": 9.5, "lifetime_ps": 29, "percent_of_heat": 2.7}, {"branch": 3, "at": "q = (0, 1/9, 1/9)", "equivalent_wavevectors": 2, "frequency_cm-1": 83, "speed_km_per_s": 9.0, "lifetime_ps": 25, "percent_of_heat": 2.0}, {"branch": 2, "at": "q = (1/11, 1/9, 1/9)", "equivalent_wavevectors": 2, "frequency_cm-1": 54, "speed_km_per_s": 5.5, "lifetime_ps": 69, "percent_of_heat": 2.0}, {"branch": 3, "at": "q = (1/11, 0, 0)", "equivalent_wavevectors": 2, "frequency_cm-1": 63, "speed_km_per_s": 8.4, "lifetime_ps": 31, "percent_of_heat": 2.0}, {"branch": 2, "at": "q = (1/11, 0, −1/9)", "equivalent_wavevectors": 2, "frequency_cm-1": 53, "speed_km_per_s": 5.5, "lifetime_ps": 59, "percent_of_heat": 1.6}, {"branch": 1, "at": "q = (0, 1/9, 0)", "equivalent_wavevectors": 2, "frequency_cm-1": 46, "speed_km_per_s": 4.8, "lifetime_ps": 74, "percent_of_heat": 1.6}, {"branch": 1, "at": "q = (1/11, 0, −1/9)", "equivalent_wavevectors": 2, "frequency_cm-1": 46, "speed_km_per_s": 5.2, "lifetime_ps": 62, "percent_of_heat": 1.5}], "heat_capacity_weighted_anharmonic_linewidth_percent_of_frequency": 1.1, "cubic_forces_at_classical_thermal_displacements_percent_of_harmonic": 13, "four_phonon_percent_of_heat_carrying_phonons_scattering": 4, "tunnelling_percent_of_conductivity": 2}, "structure": {"cell": {"a": 4.793, "b": 4.921, "c": 5.175, "alpha": 63.66, "beta": 88.92, "gamma": 62.39}, "sites": [["Mn", "2i", 0.1436, 0.216, 0.4415], ["Al", "2i", 0.351, 0.8001, 0.0444], ["O", "2i", 0.0528, 0.9972, 0.2458], ["O", "2i", 0.2856, 0.2655, 0.7592], ["O", "2i", 0.4141, 0.3517, 0.2182]], "relaxed_in": "r²SCAN+U (U = 1.7 eV on Mn)", "starting_structure": "a calculated one from the Materials Project"}, "ground_state": {"method": "r²SCAN+U", "program": "dft", "energy_above_hull_meV_per_atom": 45, "magnetic_order": "antiferromagnetic"}, "notes_on_the_results": {"notes": ["The direction of the lowest principal value lies 28° from the normal to a and c.", "The conductivity would be 4% higher without four-phonon scattering, and unchanged in the relaxation-time approximation.", "Our own correction for the longest sound waves, which phono3py's mesh samples poorly, gives 14% of the conductivity.", "The grains' walls are taken to scatter every phonon. The conductivity in grains includes 0.43 W/(m K) of tunnelling, which was calculated again with the walls' scattering added to the modes' widths. The values by axis within one grain include tunnelling.", "By the fitted force constants, the lowest optical mode at Γ is 190 cm⁻¹, with 82% of its kinetic energy on Mn and 13% on O; and the lowest mode of the waves that double the cell, at q = (1/2, 1/2, 0), is 144 cm⁻¹, with 81% of its kinetic energy on Mn. A mode can be low because its atoms are heavy, so these shares needn't show which atom is held most loosely.", "A separate calculation of its harmonic spectrum, by frozen waves, found no imaginary mode at its own wavevectors."]}, "run_times": {"this_property": ["Drawing of randomly displaced supercells: 2 s on 4 vCPUs (AMD EPYC).", "r²SCAN+U single point, 146 runs (spin-polarised): from 9 s (30 atoms, 18 k-points) to 31 s (50 atoms, 3×3×3 k-mesh) on 16 vCPUs (AMD EPYC), summing to 39 min.", "PBEsol+U single point, 4 runs (10 atoms, spin-polarised): from 7 s (48 k-points, light settings) to 14 s (100 k-points) on 4 vCPUs (AMD EPYC), summing to 40 s.", "PBEsol+U single point (10 atoms, 432 k-points, spin-polarised): 17 s on 16 vCPUs (AMD EPYC).", "PBEsol+U search for the lowest filling of the orbitals, 2 runs (10 atoms, 3×3×3 k-mesh, spin-polarised, light settings): 5 to 7 s each on 4 vCPUs (AMD EPYC).", "PBEsol+U relaxation (10 atoms, 100 k-points, spin-polarised, 7 steps): 16 s on 16 vCPUs (AMD EPYC).", "PBEsol+U single point with band energies, 3 runs (10 atoms, 432 k-points, spin-polarised): from 16 s (bands at 15 k-points) to 25 s (bands at 323 k-points) on 16 vCPUs (AMD EPYC), summing to 58 s.", "PBEsol+U DFPT permittivity and Born charges with their ground state (10 atoms, 180 k-points, further k-points of its own for the field's response, spin-polarised): 32 s on 16 vCPUs (AMD EPYC).", "phono3py and FourPhonon, phonon Boltzmann transport with three-phonon scattering and randomly sampled four-phonon processes, after a fit of force constants to given forces (10 atoms, 891 three-phonon q-points): 9.6 min on 16 vCPUs (AMD EPYC).", "Together these used 14 vCPU-hours."]}}